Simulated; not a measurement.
{"film": "amorphous In–Zn oxide (In:Zn = 1:3)", "defect": "one added H", "method": "Plane-wave PAW DFT in VASP 6.6.1, with the potentials In_d, Ga_d_GW, Zn, O and H, at 450 eV, in a periodic amorphous cell of about 72 metal atoms, made self-consistent at the one k-point (¼, ¼, ¼). Each run begins with a rough one in PBEsol, which in a charged cell gives a BRMIX warning, as it starts from neutral atoms. Every run is a single point at a structure that r²SCAN relaxed in our DFT code, in a cell that a learned potential had quenched. A defect's structure is a minimum from a search about one site. It needn't be the lowest there, nor its charge the stable one. The cell has one defect for about 100 O, and a uniform background cancels any charge. Its O are matched to the perfect film's by the least movement, which also names any vacant site, and a distance from the defect is from the nearest of that site and its H. r²SCAN and LAK are meta-GGAs, and HSE06 is a screened hybrid. A quadrupole coupling, as NMR sees it, is C_Q = eQV_zz/h, where V_zz is the largest principal value in size of the electric field gradient at the nucleus, with the atoms at rest and no spin. η is that tensor's asymmetry, from 0 to 1, and near 1 the sign of C_Q means little. Q is 2.85783 for ²H, −25.58 for ¹⁷O, 772 for ¹¹⁵In, 107 for ⁷¹Ga and 122 for ⁶⁷Zn, in mb (Pyykkö, Mol. Phys. 116, 1328, 2018), the last good to 8%. The cores are frozen, so their polarisation is left out. The atoms described are any H, any hydroxyl's O, the nearest metal to any H on metal and, where electrons are trapped, the nearby metal or pair of metals whose spheres gain most s electrons in r²SCAN. Beside an H, those must also match the metals that hold the electrons in our DFT code. If that leaves no O or no metal, the most changed one is added, which is that within 4 Å whose 1s level the defect moves most, up or down. In, Ga and Zn count as bonded to O within 2.65, 2.35 and 2.5 Å, and to H within 2.45, 2.2 and 2.25, and H to O within 1.3.", "film's_making": "The film is modelled by 7 cubic, periodic and stoichiometric cells of 153 atoms, with no surface and no hydrogen of their own. A learned potential cooled each from a melt, at 30 K/ps from 1,900 to 700 K, at no pressure. Most compositions were cooled more slowly, but those like this one then tend to crystallise. 3 more of this film's cells were dropped for beginning to crystallise. r²SCAN relaxed the cells to zero pressure, though a cube keeps a shear stress of about 1 GPa, and aged them: it put a vacancy (neutral, and +2) or a proton at each O, or a hydride beside each metal atom, relaxed, undid that and relaxed again, and kept any form that was over 0.04 eV lower with no O–O or metal–metal bond. A wider search can still find lower ones. A sputtered or ALD film isn't made so, and its structure may differ.", "known_errors": "Against PySCF's r²SCAN with all electrons in 11 small molecules, the gradients at In, Ga and Zn were on average 10 to 12% too small with the usual potentials, and 2 to 4% with semicore ones, which free the next s and p shells. With either they were about 4% too small at O, and 3% too large at H. In four cells of amorphous InGaZnO₄, semicore potentials raised In's by 10%, Ga's by 9% and Zn's by 4%. No value here is corrected for that. In five defects' cells with the usual potentials, a cutoff of 600 eV or four k-points moved an element's in r²SCAN by under 1% on average. No larger cell was tried, and no second code has repeated a film.", "lab_check": "Against seven measured couplings of Zn, Ga and O in crystalline oxides and hydroxides, r²SCAN's median miss was 20%, which misses our bar of 15%, LAK's 20% and HSE06's 18%. r²SCAN's were 20 to 26% too small at three Ga, 43% at the one Zn, and up to 17% too large at three O. With semicore potentials, which we tried afterwards, its median miss was 18%. We found none at In or H, or in a film.", "series": "Quadrupole couplings: added H atoms in amorphous In–Zn oxide (In:Zn = 1:3)", "cell": {"name": "cell 4, site 120", "atoms_with_no_defect": "In18 Zn54 O81", "side_Å": 12.36, "film's_density_g/cm³": 6.03}, "charge": "+1", "hydrogen_is": "a hydroxyl", "atoms_within_4_Å_of_the_defect_or_described_below,_by_their_numbers_in_this_cell,_xyz_in_Å": "H 153: 0.00 0.00 0.00; O 131: -0.52 0.63 -0.54; O 74: 1.47 -1.13 0.54; Zn 38: 1.19 -1.81 -1.30; Zn 71: 0.89 1.32 -1.99; Zn 55: -0.87 2.40 0.24; O 137: -0.78 -1.82 -1.65; Zn 40: -1.53 -2.09 0.11; Zn 20: -0.79 0.52 2.45; Zn 30: 2.65 0.34 0.18; Zn 65: -1.41 -0.08 -2.30; O 125: -1.69 -1.20 1.88; O 130: 0.01 2.29 1.95; O 75: 2.08 2.11 -0.74; O 120: 1.94 -0.36 -2.44; Zn 24: 1.98 -0.81 2.69; O 86: -0.70 1.84 -2.98; O 136: 2.86 0.90 2.02; Zn 33: 1.56 -3.07 1.13; O 149: -0.37 -3.58 0.82; Zn 66: -3.65 0.93 -0.51; Zn 50: 1.96 2.59 1.99; O 77: 0.60 0.16 3.75; O 90: -2.84 2.62 0.12", "about_this_form": ["The film doesn't go back once this defect is undone, so its changes include a lasting rearrangement."], "nuclei": [{"nucleus": "²H of atom 153", "is": "a hydroxyl's H", "neighbours_(and_how_many_O_each_metal_has)": "nearest O at 0.981 and 1.93 Å; its O has Zn at 1.96 Å (4 O), Zn at 2.10 Å (5 O), Zn at 2.13 Å (4 O)", "C_Q_MHz": {"r²SCAN": 0.242, "LAK": 0.24, "HSE06": 0.243}, "η": {"r²SCAN": 0.04, "LAK": 0.04, "HSE06": 0.04}}, {"nucleus": "¹⁷O of atom 131", "is": "a hydroxyl's O", "neighbours_(and_how_many_O_each_metal_has)": "Zn at 1.96 Å (4 O), Zn at 2.10 Å (5 O), Zn at 2.13 Å (4 O); H at 0.981 Å", "from_the_defect_Å": 0.98, "in_the_perfect_film": "Zn at 1.94 Å (4 O), Zn at 1.96 Å (4 O), Zn at 1.99 Å (5 O), Zn at 2.32 Å (5 O)", "moved_from_there_Å": 1.07, "in_the_perfect_film_in_r²SCAN": {"C_Q_MHz": -2.14, "η": 0.5}, "C_Q_MHz": {"r²SCAN": -5.9, "LAK": -6.21, "HSE06": -5.95}, "η": {"r²SCAN": 0.37, "LAK": 0.32, "HSE06": 0.38}}, {"nucleus": "⁶⁷Zn of atom 71", "is": "the most changed metal within 4 Å", "neighbours": "O at 1.90, 1.95, 2.03 and 2.13 Å; nearest metal Zn at 2.71 Å", "from_the_defect_Å": 2.55, "in_the_perfect_film": "O at 1.88, 1.91 and 1.99 Å; nearest metal Zn at 2.81 Å", "moved_from_there_Å": 0.16, "in_the_perfect_film_in_r²SCAN": {"C_Q_MHz": 48.0, "η": 0.46}, "C_Q_MHz": {"r²SCAN": -26.9, "LAK": -27.5, "HSE06": -28.1}, "η": {"r²SCAN": 0.85, "LAK": 0.87, "HSE06": 0.83}}], "other_atoms_within_4_Å": {"columns": "the atom (and its neighbours), its distance from the defect in Å, C_Q in MHz in the perfect film in r²SCAN, the same here in r²SCAN, LAK and HSE06, and η here in r²SCAN", "rows": ["O 74 (Zn4) 1.93 4.00 2.79 2.56 2.93 0.10", "Zn 38 (4 O) 2.53 11.7 9.1 9.3 9.3 0.76", "Zn 55 (4 O) 2.56 21.7 -10.7 -11.0 -11.2 0.99", "O 137 (InZn3) 2.57 2.74 2.77 2.70 2.82 0.39", "Zn 40 (4 O, was 5 O) 2.59 -23.0 -15.9 -16.2 -16.5 0.47", "Zn 20 (4 O) 2.62 26.1 27.9 28.5 28.2 0.27", "Zn 30 (4 O) 2.68 18.2 18.3 18.6 18.7 0.74", "Zn 65 (5 O) 2.70 21.0 -16.4 -16.7 -16.9 0.41", "O 125 (InZn3) 2.80 1.36 1.82 1.80 1.85 0.96", "O 130 (Zn4) 3.01 -3.68 -3.22 -3.10 -3.33 0.24", "O 75 (InZn3) 3.06 2.91 2.66 2.53 2.76 0.39", "O 120 (In2Zn2) 3.14 1.89 1.61 1.58 1.64 0.39", "Zn 24 (5 O) 3.44 13.3 18.6 19.0 18.8 0.34", "O 86 (InZn3) 3.58 -3.01 2.54 2.42 2.64 0.72", "O 136 (Zn4) 3.62 2.70 2.91 2.77 3.02 0.91", "Zn 33 (4 O) 3.62 -10.8 -11.0 -11.3 -11.5 0.27", "O 149 (InZn3) 3.69 1.97 2.36 2.21 2.48 0.66", "Zn 66 (4 O) 3.80 33.7 -9.9 -10.2 -10.3 0.74", "Zn 50 (4 O) 3.81 24.1 -23.6 -23.9 -24.6 0.91", "O 77 (InZn3) 3.81 -2.92 -3.04 -2.92 -3.18 0.46", "O 90 (InZn3) 3.86 -1.75 -2.42 -2.38 -2.43 0.48"]}, "run_times": ["r²SCAN ground state, with core levels and field gradients, in VASP, 2 runs (153 to 154 atoms): 417 to 557 s each on 16 vCPUs (AMD EPYC).", "LAK ground state, with core levels and field gradients, in VASP (154 atoms): 718 s on 16 vCPUs (AMD EPYC).", "HSE06 ground state, with core levels and field gradients, in VASP (154 atoms): 1,938 s on 16 vCPUs (AMD EPYC)."]}